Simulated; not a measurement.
{"title": "Dissociative adsorption, on bare amorphous HfO₂: SiMe₃(NMe₂) dissociates at its bond to NMe₂", "sort": "dissociative adsorption", "process": "Steps of this sort occur in an inhibitor's adsorption for area-selective deposition. These molecules and this surface are one of many combinations that were calculated for comparison, and need not be a working process.", "equation": "SiMe₃(NMe₂) → SiMe₃* + NMe₂*", "notation": "A star marks what is bound to the surface. Me is methyl and NMe₂ is dimethylamido.", "surface": "bare amorphous HfO₂", "molecules": ["SiMe₃(NMe₂), (dimethylamino)trimethylsilane (DMATMS)"], "series": [{"series": "on several surfaces: SiMe₃(NMe₂) dissociates at its bond to NMe₂", "what_changes": "the surface", "here": "bare amorphous HfO₂"}], "method": {"slab": "The slab was cut from a glass that the learned potential PET-MAD-S 1.6 quenched from the melt, and that r²SCAN+rVV10 relaxed to zero stress. Its lower part is held, and carries three split water molecules. That potential placed the water, and annealed the slab, and r²SCAN+rVV10 then chose among several forms. This is one patch of 1.2 nm² of one glass, whose sites differ from each other and from other patches'. For this record DFT relaxed all but the 49 held atoms of the slab's 93 (Hf₂₈H₆O₅₉), in a periodic cell of 11.05 by 10.82 Å at 92° (1.19 nm²) that is 27.5 Å high. Any DFT that went into making the slab beforehand, as for its lattice constants, was done in our DFT code, another plane-wave PAW code.", "dft": "Plane-wave PAW DFT in VASP 6.6.1, with a cutoff of 500 eV, the Γ point alone, Gaussian smearing of 0.01 eV and a dipole correction. Each gas is one molecule in a box, at the same cutoff. The PAW datasets are VASP's C_GW_new, H_GW, Hf_sv_GW, N_GW_new, O_GW_new and Si, whose projectors are applied in real space on slabs. Structures were converged on r²SCAN+rVV10's own forces, to 0.03 eV/Å unless a doubt says otherwise, by our optimiser, in which a learned potential only chooses the next point. Each energy is then a single point from a fresh start, with its total moment held at a whole number. Where a closed shell on a slab had orbitals that polarise easily, or a narrow gap, a start with opposed moments was tried too, and a triplet if that won, if the gap was narrow or, in r²SCAN+rVV10, if one atom had filled and empty levels close together. A molecule with a small gap was tried at other total moments. Other methods began from r²SCAN+rVV10's moments, and on a slab kept an open shell's total. The lowest state is given, and that search can miss a lower one. The values in HSE06-D3(BJ), rev-vdW-DF2 and RPBE are such single points on r²SCAN+rVV10's structures, and not those methods' own minima or saddles. RPBE has no dispersion term, so can put a state that dispersion binds, as it does a large adsorbed molecule, far too high. Short launches in RPBE start each run, seed its spins, and print the charges of r²SCAN+rVV10's orbitals, which they then hold still. Their energies and forces, of which VASP can warn, aren't used.", "search": "Paths were searched with the potential PET-MAD (PET-MAD-S 1.6, learned from r²SCAN without spin), with D3(BJ) added. From 8 choices of reacting atoms it relaxed 221 poses with the bonds half made, tried to climb from 33 of them to saddles, and drove the bonds from 20 other starts, and found 27 paths, repeats included. The choices were of these sorts: with the molecule's Si brought to an O atom bonded to two Hf, and its N to a Hf atom bonded to five O, across the bond between those; with the molecule's Si brought to an O atom bonded to two Hf, and its N to a Hf atom bonded to five O; with the molecule's Si brought to an O atom bonded to two Hf, and its N to a Hf atom bonded to six O, across the bond between those; with the molecule's Si brought to an O atom bonded to two Hf, and its N to a Hf atom bonded to six O; with the molecule's Si brought to an O atom bonded to three Hf, and its N to a Hf atom bonded to five O, across the bond between those; with the molecule's Si brought to an O atom bonded to three Hf, and its N to a Hf atom bonded to five O; with the molecule's Si brought to an O atom bonded to three Hf, and its N to a Hf atom bonded to six O, across the bond between those; with the molecule's Si brought to an O atom bonded to three Hf, and its N to a Hf atom bonded to six O. A second learned potential made 178 further searches for saddles and relaxed 200 poses of the adsorbed gas. The path that is given began as the second potential's proposal. 5 of the lowest paths were then tried in DFT. Each saddle has a negative curvature in DFT, and was followed down on both sides. A lower path, or another reaction altogether, may exist. Any barrier between the gas and the path's start wasn't searched for in DFT.", "zero_point_terms": "They are harmonic, from the vibrations of 16 atoms at and around the reacting bonds, with all the others held. Each is for r²SCAN+rVV10's own states, and needn't suit a method whose value is between others. None is given for a value whose free molecule isn't wholly among those atoms. DFT's are from central differences of 0.03 Å, which soften the turning of an X–H, so that a free H₂'s or HF's reads up to about 200i cm⁻¹. "}, "known_errors": ["This sort of step missed our check against measurements. Against 2 measured activation energies of water's and methanol's sticking on Si(001), with zero-point terms added, r²SCAN+rVV10 was off by 0.45 eV on average (123% of their mean size), and too low in each. On the same structures the error was 0.27 eV (74%) in HSE06-D3(BJ), 0.33 eV (92%) in rev-vdW-DF2, 0.15 eV (40%) in RPBE. An apparent activation energy of sticking is only a rough measure of the saddle's energy from the gas. No precursor was checked. These checks, and any counts of repeated searches, are from calculations in our DFT code, another code. On our DFT code's structures for 81 cases, VASP's barriers and energies differed from that code's by a mean 0.016 eV in r²SCAN+rVV10 (1.4% of their mean size), by 0.009 eV or less in HSE06-D3(BJ) and RPBE (under 1%), and by 0.031 eV in rev-vdW-DF2 (3%). In the 38 quickest of 64 cases that were repeated whole, r²SCAN+rVV10's values differed by a median 0.013 eV (1%). But three of those searches ended with another path or site, and had values up to fourfold, or 1.5 eV, apart.", "In 97 random steps of this kind, searched with one potential, a second search with twice the tries found a path more than 0.1 eV lower, or one with no barrier, in 16, where barriers averaged 0.9 eV. Three slower ones hadn't ended, and neither search can find a mechanism that wasn't among its routes.", "In our DFT code, a finer k-mesh moved barriers and reaction energies by under 0.01 eV on average (under 1%), and by 0.17 eV at most.", "Energies are electronic ones, extrapolated to no smearing, with no zero-point, thermal or entropy terms and no spin–orbit coupling. They hold for this slab and coverage, and the slab's size wasn't varied for this case."], "reacting_bonds": {"site_and_mechanism": "with the molecule's Si brought to an O atom bonded to two Hf, and its N to a Hf atom bonded to five O", "bonds_to_form": ["Si94–O82", "N108–Hf84"], "bonds_to_break": ["Si94–N108"]}, "outcome": "Two saddles were found on the path.", "values": [{"quantity": "barrier", "definition": "The energy of saddle 1 less that of the path's start. It's the path's largest rise from a minimum to a later saddle.", "eV": {"r²SCAN+rVV10": 0.81, "HSE06-D3(BJ)": 0.8, "rev-vdW-DF2": 0.77, "RPBE": 1.16}, "agreement": "The slab's 3 methods with dispersion span 0.04 eV, or 5% of r²SCAN+rVV10's value.", "zero_point_term_to_add_eV": {"r²SCAN+rVV10": -0.03}}, {"quantity": "saddle's energy from the gas", "definition": "The energy of saddle 1 less that of the reactants apart. It's negative where the saddle lies below the gas's level.", "eV": {"r²SCAN+rVV10": -0.96, "HSE06-D3(BJ)": -1.05, "rev-vdW-DF2": -0.74, "RPBE": 1.35}, "agreement": "The slab's 3 methods with dispersion agree on the sign, and span 0.31 eV, or 32% of r²SCAN+rVV10's value. RPBE, without dispersion, has the opposite sign to r²SCAN+rVV10."}, {"quantity": "reverse barrier", "definition": "The energy of saddle 1 less that of the path's end. It's the largest such rise on the way back from the path's end.", "eV": {"r²SCAN+rVV10": 1.43, "HSE06-D3(BJ)": 1.51, "rev-vdW-DF2": 1.3, "RPBE": 1.76}, "agreement": "The slab's 3 methods with dispersion span 0.21 eV, or 15% of r²SCAN+rVV10's value.", "zero_point_term_to_add_eV": {"r²SCAN+rVV10": -0.03}}, {"quantity": "largest rise", "definition": "Each method's own largest rise from one state to a later one, between the reactants and the products, among the states that it calculated. In r²SCAN+rVV10 it's from the path's start to saddle 1.", "eV": {"r²SCAN+rVV10": 0.81, "HSE06-D3(BJ)": 0.8, "rev-vdW-DF2": 0.77, "RPBE": 1.35}, "agreement": "The slab's 3 methods with dispersion span 0.04 eV, or 5% of r²SCAN+rVV10's value.", "zero_point_term_to_add_eV": {"r²SCAN+rVV10": -0.03}}, {"quantity": "adsorption energy", "definition": "The energy of the path's start less that of the reactants apart. It's negative where the gas binds, before it reacts. Only places near the reacting sites were searched.", "eV": {"r²SCAN+rVV10": -1.77, "HSE06-D3(BJ)": -1.85, "rev-vdW-DF2": -1.51, "RPBE": 0.19}, "agreement": "The slab's 3 methods with dispersion agree on the sign, and span 0.34 eV, or 19% of r²SCAN+rVV10's value. RPBE, without dispersion, has the opposite sign to r²SCAN+rVV10."}, {"quantity": "reaction energy", "definition": "The energy of the path's end less that of the reactants apart. It's negative where the step releases energy. The product is the minimum in which this path ends, and may not be the lowest.", "eV": {"r²SCAN+rVV10": -2.39, "HSE06-D3(BJ)": -2.56, "rev-vdW-DF2": -2.04, "RPBE": -0.4}, "agreement": "The slab's 3 methods with dispersion agree on the sign, and span 0.52 eV, or 22% of r²SCAN+rVV10's value. RPBE, without dispersion, has the same sign as r²SCAN+rVV10."}, {"quantity": "reaction energy to the lowest product found", "definition": "The same equation's energy, to the lowest product of a separate search over sites and conformers, which a learned potential proposed and DFT relaxed. No path to that product was calculated. This case's series take this value. Its route or site, before it relaxed: with the molecule's Si brought to an O atom bonded to two Hf, and its N to a Hf atom bonded to five O. In it O82 is bonded to Si94, Hf74 and Hf64; Hf84 is bonded to N108, O68, O81, O78, O83 and O54; Si94 is bonded to O82, C95, C103 and C99; N108 is bonded to C109, C107 and Hf84.", "eV": {"r²SCAN+rVV10": -2.7, "HSE06-D3(BJ)": -2.87, "rev-vdW-DF2": -2.34, "RPBE": -0.52}, "agreement": "The slab's 3 methods with dispersion agree on the sign, and span 0.53 eV, or 20% of r²SCAN+rVV10's value. RPBE, without dispersion, has the same sign as r²SCAN+rVV10."}], "notes": ["No rate is given, since the barrier or the vibrations that were calculated don't support one.", "HSE06-D3(BJ)'s exact exchange is on VASP's coarser grid (PRECFOCK = Fast). "], "states": {"about": "All of these are r²SCAN+rVV10's, unless a key names another method. An atom's number is its place in the cell, and a bonded neighbour is any atom within about 1.3 times the sum of the covalent radii, which at a saddle can be a mere contact. Energies count from the surface before the step, with any arriving gas far away. An imaginary wavenumber is from DFT's curvature along a direction that the optimiser's model gave, so its size is roughly a lower limit. A slab's gap and edges are those of the whole thin slab at its k-points, surface states and underside included, so they aren't the material's own. Where a molecule has no bound empty level, its LUMO is a state of its box. The dipole is the whole cell's, and is positive where its positive end is on top. Bader's charges are from VASP's smooth valence density, in basins that critic2 found, and in tests lay up to 0.23 e from those of our DFT code (about 6% of Si's, and 10% of H's). ", "in_order": [{"state": "the surface before the step", "is": "a minimum", "bonded_neighbours_Å": {"O82": "Hf64 1.97, Hf74 2.01", "Hf84": "O68 2.01, O83 2.02, O54 2.03, O81 2.06, O78 2.21"}, "bader_charges_e": {"O82": -1.23, "Hf84": 2.6}, "gap_eV": {"r²SCAN+rVV10": 4.25, "HSE06-D3(BJ)": 5.28}, "band_edges_from_the_vacuum_eV": {"r²SCAN+rVV10": {"highest_filled": -7.09, "lowest_empty": -2.84}, "HSE06-D3(BJ)": {"highest_filled": -7.8, "lowest_empty": -2.52}}, "dipole_e_Å": -0.38}, {"state": "the arriving gas", "is": "a molecule of SiC₅H₁₅N", "lengths_Å": {"Si94–N108": 1.73}, "bonded_neighbours_Å": {"Si94": "N108 1.73, C95 1.87, C99 1.87, C103 1.88", "N108": "C107 1.45, C109 1.45, Si94 1.73"}, "bader_charges_e": {"Si94": 2.87, "N108": -1.52}, "homo_lumo_gap_eV": {"r²SCAN+rVV10": 4.74, "HSE06-D3(BJ)": 5.12}}, {"state": "the path's start", "is": "a minimum", "energy_eV": -1.77, "lengths_Å": {"Si94–O82": 3.4, "N108–Hf84": 2.42, "Si94–N108": 1.84}, "bonded_neighbours_Å": {"O82": "Hf74 2.00, Hf64 2.00", "Hf84": "O81 2.04, O68 2.05, O83 2.09, O54 2.12, O78 2.21, N108 2.42", "Si94": "N108 1.84, C99 1.85, C95 1.86, C103 1.87", "N108": "C107 1.49, C109 1.49, Si94 1.84, Hf84 2.42"}, "bader_charges_e": {"O82": -1.24, "Hf84": 2.62, "Si94": 2.83, "N108": -1.46, "sum over the atoms from the gas": 0.1}, "gap_eV": {"r²SCAN+rVV10": 4.33, "HSE06-D3(BJ)": 5.38}, "dipole_e_Å": 0.21}, {"state": "saddle 1", "is": "a saddle", "energy_eV": -0.96, "lengths_Å": {"Si94–O82": 2.21, "N108–Hf84": 2.31, "Si94–N108": 1.94}, "angles_deg": {"N108–Si94–O82": 137, "Si94–N108–Hf84": 101}, "bonded_neighbours_Å": {"O82": "Hf74 2.03, Hf64 2.11, Si94 2.21", "Hf84": "O68 2.05, O81 2.06, O83 2.12, O54 2.17, O78 2.21, N108 2.31", "Si94": "C103 1.89, C99 1.89, C95 1.95, N108 1.94, O82 2.21", "N108": "C109 1.48, C107 1.48, Si94 1.94, Hf84 2.31"}, "bader_charges_e": {"O82": -1.32, "Hf84": 2.62, "Si94": 2.79, "N108": -1.42, "sum over the atoms from the gas": 0.1}, "gap_eV": {"r²SCAN+rVV10": 3.87, "HSE06-D3(BJ)": 4.78}, "dipole_e_Å": -0.06}, {"state": "intermediate 1", "is": "a minimum", "energy_eV": -1.06, "lengths_Å": {"Si94–O82": 1.82, "N108–Hf84": 2.25, "Si94–N108": 2.09}}, {"state": "saddle 2", "is": "a saddle", "energy_eV": -1.05, "lengths_Å": {"Si94–O82": 1.78, "N108–Hf84": 2.21, "Si94–N108": 2.29}, "angles_deg": {"N108–Si94–O82": 135, "Si94–N108–Hf84": 98}, "bonded_neighbours_Å": {"O82": "Si94 1.78, Hf74 2.11, Hf64 2.19", "Hf84": "O81 2.06, O68 2.09, O83 2.13, O78 2.20, O54 2.23, N108 2.21", "Si94": "O82 1.78, C103 1.89, C99 1.90, C95 1.98, N108 2.29", "N108": "C109 1.47, C107 1.47, Hf84 2.21, Si94 2.29"}, "bader_charges_e": {"O82": -1.46, "Hf84": 2.62, "Si94": 2.8, "N108": -1.29, "sum over the atoms from the gas": 0.17}, "gap_eV": {"r²SCAN+rVV10": 3.07, "HSE06-D3(BJ)": 3.96}, "dipole_e_Å": -0.23}, {"state": "the path's end", "is": "a minimum", "energy_eV": -2.39, "lengths_Å": {"Si94–O82": 1.69, "N108–Hf84": 2.05, "Si94–N108": 4.09}, "bonded_neighbours_Å": {"O82": "Si94 1.69, Hf74 2.16, Hf64 2.26", "Hf84": "O81 2.04, O68 2.11, O83 2.19, O78 2.22, O54 2.23, N108 2.05", "Si94": "O82 1.69, C95 1.85, C99 1.86, C103 1.87", "N108": "C107 1.45, C109 1.45, Hf84 2.05"}, "bader_charges_e": {"O82": -1.51, "Hf84": 2.58, "Si94": 2.9, "N108": -1.27, "sum over the atoms from the gas": 0.28}, "gap_eV": {"r²SCAN+rVV10": 2.7, "HSE06-D3(BJ)": 3.62}, "dipole_e_Å": -0.13}]}, "structures": {"about": "Positions in Å of the reacting groups and the atoms that hold them, with the vacuum along +z. The slab is periodic in its plane, so two bonded atoms may be printed a cell apart. The minima and saddles are r²SCAN+rVV10's."}, "run_times": ["search for the step's paths with the learned potential PET-MAD and D3(BJ) (115 atoms): 7,904 s on 16 vCPUs (AMD EPYC).", "first guesses at the step's saddles with the learned potential PET-MAD and D3(BJ) (115 atoms): 589 s on 16 vCPUs (AMD EPYC).", "searches for saddles and their ends with a learned potential, and not DFT, 3 runs (115 atoms): 40 to 397 s each on one shared H100.", "turning groups about their bonds, with no energies: 3 s on 4 vCPUs (AMD EPYC).", "relaxations with a learned potential, and not DFT, 2 runs (115 atoms): 38 to 58 s each on one shared H100.", "checks of the proposed structures with the learned potential PET-MAD and D3(BJ), 2 runs (115 atoms): 23 to 272 s each on 8 vCPUs (AMD EPYC, Intel Xeon).", "r²SCAN+rVV10 relaxation in VASP, with the learned potential PET-MAD choosing the steps, 9 runs (93 to 115 atoms): 475 to 1,666 s each on 32 vCPUs (AMD EPYC).", "r²SCAN+rVV10 single point in VASP, after a rough start in RPBE, 14 runs (93 to 115 atoms): 238 to 530 s each on 32 vCPUs (AMD EPYC, Intel Xeon).", "r²SCAN+rVV10 relaxation of a molecule in VASP, with the learned potential PET-MAD choosing the steps (22 atoms): 1,838 s on 8 vCPUs (AMD EPYC).", "r²SCAN+rVV10 single point of a molecule in VASP, after a rough start in RPBE (22 atoms): 244 s on 8 vCPUs (AMD EPYC).", "r²SCAN+rVV10 search for saddles and their ends in VASP, with the learned potential PET-MAD choosing the steps, 2 runs (115 atoms): 5,649 to 11,544 s each on 32 vCPUs (AMD EPYC).", "search for the lowest product with the learned potential PET-MAD and D3(BJ) (115 atoms): 630 s on 16 vCPUs (Intel Xeon).", "rev-vdW-DF2 single point in VASP, after a rough start in RPBE, 6 runs (93 to 115 atoms): 193 to 748 s each on 16 vCPUs (AMD EPYC, Intel Xeon).", "RPBE single point in VASP, after a rough start in RPBE, 6 runs (93 to 115 atoms): 176 to 550 s each on 16 vCPUs (AMD EPYC, Intel Xeon).", "HSE06-D3(BJ) single point in VASP, after a rough start in RPBE, 6 runs (93 to 115 atoms): 601 to 2,028 s each on 32 vCPUs (AMD EPYC).", "rev-vdW-DF2 single point of a molecule in VASP, after a rough start in RPBE (22 atoms): 774 s on 8 vCPUs (AMD EPYC).", "RPBE single point of a molecule in VASP, after a rough start in RPBE (22 atoms): 470 s on 8 vCPUs (AMD EPYC).", "HSE06-D3(BJ) single point of a molecule in VASP, after a rough start in RPBE (22 atoms): 211 s on 8 vCPUs (AMD EPYC).", "r²SCAN+rVV10 force constants by finite differences in VASP, 5 runs (93 to 115 atoms): 4,641 to 12,547 s each on 32 vCPUs (AMD EPYC, Intel Xeon).", "r²SCAN+rVV10 force constants by finite differences in VASP (22 atoms): 4,132 s on 8 vCPUs (AMD EPYC)."]}